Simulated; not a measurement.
{"formula": "Zr3Cu4Ge2", "space_group": "P-62m", "property": "phonon spectrum", "method": {"name": "harmonic phonons by finite displacements in r²SCAN", "program": "The DFT code for the forces and phonopy 4.13 for the interpolation, with our own scripts for the force constants and sums", "known_error": "In our tests on crystals that r²SCAN makes metals without moments, the entropy at 298 K was typically 2% from the measured one and at worst 13% too low (13 crystals), the highest optical frequency at Γ, without any longitudinal shift, typically 4% and at worst 14% (14), and the zone's boundary wasn't tested."}, "notes": ["The force constants are from frozen waves at 6 distinct wavevectors, on a superlattice that is at least 12 Å across.", "The electrons are smeared by 0.15 eV, which weakens any anomaly that comes from the Fermi surface.", "The sums over the modes are given whether or not the crystal survives to each temperature, and leave out anharmonicity, thermal expansion and the electrons' part.", "The k-points can move a metal's low modes far: in our tests a denser mesh raised one by half in one metal, and made a large imaginary one real in another.", "An instability that the Fermi surface causes between the calculated wavevectors could be missed, as could a weak one to a uniform strain.", "The Debye temperature is that of a Debye spectrum with the same mean frequency, and can lie far from the usual one, which rests on the sound waves.", "The dispersion's lines are in the reciprocal axes of the conventional cell, and run from Γ up to the wave that doubles the primitive cell. A point with * is interpolated, which is least sure for the lowest branches, and can make a real mode imaginary."], "values": {"has_imaginary_modes": false, "highest_frequency_cm-1": 267, "optical_frequencies_at_gamma_cm-1": [98, 129, 129, 133, 133, 136, 136, 149, 150, 164, 164, 175, 175, 197, 211, 216, 216, 221, 227, 227, 230, 230, 231, 265], "frequencies_at_zone_boundary_cm-1": {"M": [67, 78, 86, 104, 104, 130, 130, 137, 140, 143, 145, 148, 161, 166, 167, 173, 173, 197, 218, 218, 224, 229, 230, 235, 237, 237, 254], "L": [84, 103, 103, 112, 122, 130, 137, 144, 144, 151, 152, 155, 155, 156, 173, 175, 177, 180, 214, 221, 223, 224, 224, 245, 249, 251, 262], "A": [107, 107, 117, 117, 130, 130, 133, 146, 146, 147, 151, 152, 154, 154, 154, 176, 176, 190, 212, 212, 225, 225, 232, 241, 247, 247, 267]}, "dispersion_cm-1": {"(ζ, 0, 0)": {"ζ = 0": [0, 0, 0, 98, 129, 129, 133, 133, 136, 136, 149, 150, 164, 164, 175, 175, 197, 211, 216, 216, 221, 227, 227, 230, 230, 231, 265], "ζ = 1/4*": [43, 53, 75, 99, 109, 116, 132, 133, 136, 143, 152, 159, 160, 165, 168, 174, 190, 205, 216, 217, 223, 225, 230, 232, 233, 234, 261], "ζ = 1/2": [67, 78, 86, 104, 104, 130, 130, 137, 140, 143, 145, 148, 161, 166, 167, 173, 173, 197, 218, 218, 224, 229, 230, 235, 237, 237, 254]}, "(ζ, ζ, 0)": {"ζ = 0": [0, 0, 0, 98, 129, 129, 133, 133, 136, 136, 149, 150, 164, 164, 175, 175, 197, 211, 216, 216, 221, 227, 227, 230, 230, 231, 265], "ζ = 1/3*": [79, 80, 80, 101, 119, 119, 136, 136, 139, 139, 154, 158, 158, 160, 168, 174, 176, 176, 218, 218, 229, 232, 232, 234, 234, 246, 246], "ζ = 1/2": [67, 78, 86, 104, 104, 130, 130, 137, 140, 143, 145, 148, 161, 166, 167, 173, 173, 197, 218, 218, 224, 229, 230, 235, 237, 237, 254]}, "(0, 0, ζ)": {"ζ = 0": [0, 0, 0, 98, 129, 129, 133, 133, 136, 136, 149, 150, 164, 164, 175, 175, 197, 211, 216, 216, 221, 227, 227, 230, 230, 231, 265], "ζ = 1/4": [73, 73, 103, 127, 127, 130, 134, 134, 142, 142, 144, 150, 158, 158, 165, 165, 171, 181, 218, 218, 226, 226, 237, 239, 239, 248, 253], "ζ = 1/2": [107, 107, 117, 117, 130, 130, 133, 146, 146, 147, 151, 152, 154, 154, 154, 176, 176, 190, 212, 212, 225, 225, 232, 241, 247, 247, 267]}}, "density_of_states": {"bin_width_cm-1": 20, "percent_of_modes": [0, 0, 1, 3, 5, 9, 11, 18, 14, 5, 8, 16, 9, 1]}, "mean_frequency_cm-1": 170, "mean_frequency_by_element_cm-1": {"Zr": 164, "Cu": 162, "Ge": 196}, "debye_temperature_of_the_mean_frequency_K": 326, "widest_gap_cm-1": 0, "zero_point_energy_meV_per_atom": 31.6, "vibrational_free_energy_meV_per_atom": {"50 K": 31, "100 K": 28, "200 K": 11, "298 K": -17, "600 K": -147, "1000 K": -378}, "vibrational_entropy_J_per_K_mol_atoms": {"50 K": 2.2, "100 K": 9.7, "200 K": 22.9, "298 K": 32.0, "600 K": 48.9, "1000 K": 61.5}, "isochoric_heat_capacity_J_per_K_mol_atoms": {"50 K": 6.0, "100 K": 15.5, "200 K": 21.9, "298 K": 23.5, "600 K": 24.6, "1000 K": 24.8}, "isochoric_specific_heat_at_298_K_J_per_g_K": 0.314, "mean_on_site_force_constant_N_per_m": {"Zr": 157, "Cu": 106, "Ge": 178}, "rms_displacement_along_one_axis_at_298_K_Å": {"Zr": 0.068, "Cu": 0.08, "Ge": 0.066}, "rms_displacement_along_one_axis_at_0_K_Å": {"Zr": 0.036, "Cu": 0.043, "Ge": 0.037}, "rms_displacement_by_axis_at_298_K_Å": {"Zr": {"c": 0.067, "perpendicular to c": 0.069}, "Cu": {"c": 0.084, "perpendicular to c": 0.078}, "Ge": {"c": 0.062, "perpendicular to c": 0.068}}}, "structure": {"cell": {"a": 6.404, "c": 4.007}, "sites": [["Zr", "3f", 0.4081, 0, 0], ["Cu", "1a", 0, 0, 0], ["Cu", "3g", 0.7615, 0, 0.5], ["Ge", "2d", "1/3", "2/3", 0.5]], "relaxed_in": "r²SCAN", "starting_structure": "a calculated one from the Materials Project"}, "ground_state": {"method": "r²SCAN", "program": "dft", "energy_above_hull_meV_per_atom": 0, "magnetic_order": "none"}, "notes_on_the_results": {"notes": ["The zone's boundary is listed only where a wave doubles the cell. The softest mode there has 57% of its kinetic energy on Zr, 25% on Cu and 19% on Ge, and moves the atoms mostly perpendicular to c. Zr moves furthest.", "The spectrum has no gap wider than 6 cm⁻¹."]}, "run_times": {"this_property": ["r²SCAN single point (9 atoms, 768 k-points): 25 s on 4 vCPUs (AMD EPYC).", "r²SCAN single point, 39 runs: from 28 s (9 atoms, 768 k-points) to 4.3 min (36 atoms, 192 k-points) on 16 vCPUs (AMD EPYC), summing to 59 min.", "phonopy, phonon spectrum and thermal properties from given force constants (9 atoms): 2 s on 4 vCPUs (AMD EPYC).", "phonopy, phonon density of states from given force constants (9 atoms): 2 s on 4 vCPUs (AMD EPYC).", "phonopy, phonon dispersion from given force constants (9 atoms): 2 s on 4 vCPUs (AMD EPYC).", "Together these used 16 vCPU-hours."]}}